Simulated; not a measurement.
{"title": "A matched pair for the selective deposition of W: WCl₅, with aniline as the inhibitor, on TiN(100) and on SiO₂", "precursor": "WCl₅ [tungsten pentachloride]", "inhibitor": "aniline", "co-reactant": "H₂ [hydrogen]", "series": ["Selective deposition: each precursor, after aniline, on two surfaces. The first is bare TiN(100), and the second is amorphous SiO₂ with 4.1 OH per nm²", "Selective deposition: WCl₅ [tungsten pentachloride], after each inhibitor, on two surfaces. The first is bare TiN(100), and the second is amorphous SiO₂ with 4.1 OH per nm²"], "method": "Plane-wave PAW DFT, on periodic slabs. Learned potentials quenched any glass and proposed the poses and paths, and r²SCAN+rVV10 refined the lowest, so it gives the structures, bond lengths and charges. The other functionals' energies are single points on those structures, with hybrids only where the slab has a gap. A lower pose or path may exist, and only a few sorts of first reaction were searched. On a layer those were up to three sorts at what is left of the surface, and one attack on the inhibitor.", "known_errors": "Such calculations failed our test of whether they predict a measured selectivity. A kinetic rule, which we fixed beforehand, turned their energies into a call of growth on one surface, on the other, or with no selectivity. It was right for 22 of 50 published cases (44%), where always saying “no selectivity” is right for 25. Of the 25 selective cases it got 6 and had 3 backwards, and it called 9 of the other 25 selective. Where all the functionals agreed it was right for 19 of 38. On 24 further cases it got 11, as does that same guess. This tests the slabs, the energies and that rule together, and says nothing of any one energy's accuracy. The simpler comparisons of rates that are given here weren't tested themselves, and neither they nor the methods' agreement should be read as a forecast of whether or where a film grows. Each surface is one small, ideal patch, which is taken to stay as it is. A rate is that of the most reactive site that was found, however scarce, so a face with few such sites can seem as reactive as one with many. Steps, grain boundaries, dirt, later reactions, the precursor's decomposition in the gas and the growth of nuclei are left out, so a ratio of first steps' rates isn't a film's selectivity. This method's transition states missed our check against measurements: r²SCAN+rVV10 put 18 of 19, mostly of small molecules on silicon and metals, lower against the gas than experiments do, and was off by 0.38 eV on average (76% of their mean size, or 3.7 decades in a rate at 250 °C), and rev-vdW-DF2 by 0.30 eV (59%). A second check judged r²SCAN+rVV10's mean errors by pass marks that we fixed beforehand. Its measurements are mostly of small molecules, and its desorptions mostly of weakly bound ones, near 200 K. The 55 free-energy barriers to desorption from metals were 22% off, mostly too high, which passes, but is no better than guessing one value for all (rev-vdW-DF2 was 30% off, mostly too low, and misses). Without Au and Ag r²SCAN+rVV10's error is 32%, which would miss. The 31 on bare oxides and graphite were 18% off, which passes (rev-vdW-DF2 was 29% off, and misses). The 20 prefactors of desorption were 1.5 decades off, mostly too high, which only just passes, but is no better than guessing one value for all. The 16 free-energy barriers to a first reaction on metals were 26% off, mostly too low, which misses (rev-vdW-DF2 was 26% off, mostly too low, and misses). The 14 free-energy barriers to a layer's decomposition on metals were 51% off, mostly too high, which misses, and is no better than guessing one value for all (rev-vdW-DF2 was 50% off, and misses). The worst was four times too high, in a perfect layer that left its fragments no free site, and 3 more layers gave no value. The 10 chances that a precursor reacts at a collision were 4.2 decades off, too high in 8, which misses, and is no better than guessing one value for all (rev-vdW-DF2 was 4.0 decades off, too high in 8, and misses). About half of those references are our estimates from the dose that saturates a face, whereas the calculation is for its best site. The 12 chances that H₂ or CH₄ reacts at a collision with a metal were 1.6 decades off, too high in 12, which passes (rev-vdW-DF2 was 1.0 decades off, too high in 10, and passes). The 43 full layers' densities were 27% off, which misses. On metals the outcome was right for 42 of 43 molecules that react on heating, and 18 of 27 that leave whole, which misses. Another 5 of its slowest cases hadn't ended. No rate was checked for a precursor of Mo, Ru or Hf, on a native oxide, or for any precursor on a layer. The SiO₂ slab isn't in its lowest form. The values here count from the slab as it was prepared, unless they say otherwise.", "definitions": "Energies are electronic ones, in eV, with no zero-point term. A binding energy, a top and a reaction energy count from the surface and the molecule apart, and are negative where they lie lower. A reaction's top is its highest saddle, or what stands in for one, and its products may lie higher still. Its barrier is that top above the whole molecule's bound state, as it's given. No barrier was searched between that state and the gas or a path's start, so the desorption barrier is taken as the binding's size. A reaction's values are those of the site where its path was followed, and its product may lie lower at another. A table of the fastest reaction's rates takes each method's own fastest at each temperature. But on a layer each reaction's way in from the gas was followed too, and gives the top where it's the harder step. A layer's loss counts from the intact layer, with any co-reactant apart. It's that of one of the better-held molecules, so a weaker one may go sooner, and the last ones later. A method that has no value for it is given r²SCAN+rVV10's in the fates. Those and the uptakes are a freshly dosed layer's, before any co-reactant. A star marks what is bound to the surface, and ·H a molecule or ligand that has taken up a hydrogen.", "rates": {"about": "Rates are by transition-state theory, from each named method's energies on r²SCAN+rVV10's structures, with a value for each temperature. The spread is the range of the methods' logarithms. rev-vdW-DF2 and optB88-vdW are close kin, so their agreement shows little. Gases are ideal, with their translation, rigid rotation, symmetry number and spin. Calculated vibrations are r²SCAN+rVV10's harmonic ones, of the whole molecule and of the surface's light atoms that it engages. A small imaginary one counts as real, and any under 50 cm⁻¹ is raised to that. Vibrations from the clean face are r²SCAN+rVV10's harmonic ones for the same sort of state without the inhibitor, so they leave out any entropy that crowding takes. Estimated vibrations come from a rule of ours, which turns a gas's rigid motions into soft vibrations and is fitted to calculated ones, so their prefactors are only typical ones. On 919 calculated states, most of them outside that fit, it misses the free energy's thermal part by 12% on average (about 13-fold in a rate at 280 °C), and by far more with bulky ligands, so it's shifted to match a like calculated state where there is one. Every site is taken to cover 0.2 nm², to match the calculated one, to ignore its neighbours and to trap each molecule that strikes it while it's empty. Desorption follows from that by detailed balance. “At once” marks a constant over kT/h, about 10¹³ s⁻¹, where this theory fails and no spread is given. A reaction's rate is how fast an unreacted site is converted for good, if that were its only reaction. A product can fall back until its by-product leaves, or until a further step uses it up, which is assumed to take a second. Only the time that a site spends unreacted is counted, so a rate can exceed that step's. A layer's group that leaves as a molecule counts as lost only once it's in the gas. An H atom that splits off an arriving molecule on a metal is assumed not to return. The rate includes the wait for a molecule, so it can't exceed the collisions, and methods that all reach that limit may still differ on the barrier. Tunnelling, other conformers and a weakly bound molecule's free gliding are left out, so the spread isn't the whole error. These are single steps on an ideal face, and not rates of growth.", "celsius": [250, 400, 550], "pressures_Pa": {"precursor": 10, "inhibitor": 100, "co-reactant": 100}}, "surfaces": {"TiN(100)": {"is": "bare TiN(100)", "work_function_eV": {"r²SCAN+rVV10": 2.79}}, "SiO₂": {"is": "amorphous SiO₂ with 4.1 OH per nm²", "note": "This is one patch of 1.5 nm² of one glass, whose sites differ from each other and from other patches'. It has strained small rings, and hollows about 5 Å deep.", "slab's_band_edges_from_the_vacuum_eV": {"r²SCAN+rVV10": {"highest_filled": -8.15, "lowest_empty": -1.93}, "HSE06-D3(BJ)": {"highest_filled": -9.09, "lowest_empty": -1.75}}}}, "precursor_on_the_clean_surfaces": {"TiN(100)": {"cell": "1.16 nm², 104 atoms before the gas, 3×3 k-points and 510 eV", "whole_molecule": {"held_by": "1 bond between its W and the face's N and 4 bonds between its Cl and the face's Ti", "shortest_distances_Å": {"its W to the face's N": 2.14, "its Cl to the face's Ti": 2.42}, "its_most_stretched_bond": "W–Cl, by 9%", "bader_charge_of_the_bound_molecule_e": -1.29, "binding_energy_eV": {"r²SCAN+rVV10": -5.82, "rev-vdW-DF2": -5.18, "optB88-vdW": -5.33, "spread": "0.64 eV (11%)"}, "vibrations": "calculated", "desorption": {"log10_prefactor_per_second_at_400_C": 19.2, "log10_rate_constant_per_second": {"r²SCAN+rVV10": [-35.5, -23.3, -15.6], "rev-vdW-DF2": [-29.3, -18.5, -11.6], "optB88-vdW": [-30.8, -19.7, -12.6], "spread": [6.2, 4.8, 4.0]}}}, "fastest_reaction_by_r²SCAN+rVV10_at_400_C": {"equation": "WCl₅ → WCl₄* + Cl*", "doubts": ["Some of these results are doubtful; see the notes after them."], "sort": "scission of its W–Cl bond", "lengths_at_its_top_Å": {"W–Cl, parting": 3.32}, "bader_charge_of_the_gas's_atoms_at_its_end_e": -1.61, "reaction_energy_eV": {"r²SCAN+rVV10": -5.9, "rev-vdW-DF2": -5.25, "optB88-vdW": -5.43, "spread": "0.65 eV (11%)"}, "vibrations": "calculated", "log10_prefactor_per_second_at_400_C": 12.8, "notes_on_the_results": {"doubts": ["By r²SCAN+rVV10 at 400 °C its product mostly falls back, so its rate rests on the assumed further step, and would be higher if that is quicker."]}}}, "SiO₂": {"cell": "1.45 nm², 101 atoms before the gas, 1×1 k-points and 540 eV", "whole_molecule": {"held_by": "1 bond between its W and the face's O and 3 hydrogen bonds between its Cl and the face's H", "shortest_distances_Å": {"its W to the face's O": 2.2, "its Cl to the face's H": 2.15}, "its_most_stretched_bond": "W–Cl, by 5%", "bader_charge_of_the_bound_molecule_e": -0.04, "binding_energy_eV": {"r²SCAN+rVV10": -1.17, "rev-vdW-DF2": -0.98, "optB88-vdW": -1.15, "HSE06-D3(BJ)": -1.2, "spread": "0.22 eV (19%)"}, "vibrations": "calculated", "desorption": {"log10_prefactor_per_second_at_400_C": 17.8, "log10_rate_constant_per_second": {"r²SCAN+rVV10": [7.5, 9.8, 11.3], "rev-vdW-DF2": [9.3, 11.2, 12.4], "optB88-vdW": [7.7, 10.0, 11.4], "HSE06-D3(BJ)": [7.2, 9.6, 11.0], "spread": [2.1, 1.6, 1.4]}}}, "fastest_reaction_by_r²SCAN+rVV10_at_400_C": {"equation": "O–H* + WCl₅ → O–WCl₄* + HCl", "doubts": ["Some of these results are doubtful; see the notes after them."], "sort": "exchange of its Cl with the face's O–H", "lengths_at_its_top_Å": {"O–H, parting": 2.39, "H–Cl, forming": 1.3, "W–O, forming": 1.86}, "reaction_energy_with_the_by_product_in_the_gas_eV": {"r²SCAN+rVV10": -0.64, "rev-vdW-DF2": -0.42, "optB88-vdW": -0.58, "HSE06-D3(BJ)": -0.64, "spread": "0.22 eV (34%)"}, "the_same_with_the_product_settled_to_a_lower_form_which_the_rates_do_not_use_eV": {"r²SCAN+rVV10": -0.91, "rev-vdW-DF2": -0.72, "optB88-vdW": -0.87, "HSE06-D3(BJ)": -0.96, "spread": "0.24 eV (26%)"}, "desorption_barrier_of_the_by_product_eV": "The products lie under 0.1 eV higher apart than where the path ended, which may be a strained state.", "vibrations": "calculated", "log10_prefactor_per_second_at_400_C": 13.7, "notes_on_the_results": {"doubts": ["Another proposed path, which might be lower, came to nothing in DFT.", "Its saddle is very loose, or another motion's."]}}, "other_reactions": [{"equation": "WCl₅ → WCl₄* + Cl*", "r²SCAN+rVV10": {"reaction_energy_eV": -1.25}}]}}, "inhibitor_on_the_clean_surfaces": {"TiN(100)": {"cell": "1.16 nm², 104 atoms before the gas, 3×3 k-points and 510 eV", "whole_molecule": {"held_by": "1 bond between its N and the face's Ti", "shortest_distances_Å": {"its N to the face's Ti": 2.37}, "bader_charge_of_the_bound_molecule_e": -0.05, "binding_energy_eV": {"r²SCAN+rVV10": -1.35, "rev-vdW-DF2": -1.16, "optB88-vdW": -1.31, "spread": "0.19 eV (14%)"}, "vibrations": "calculated", "desorption": {"log10_prefactor_per_second_at_400_C": 17.4, "log10_rate_constant_per_second": {"r²SCAN+rVV10": [5.7, 8.3, 9.9], "rev-vdW-DF2": [7.5, 9.7, 11.1], "optB88-vdW": [6.0, 8.6, 10.2], "spread": [1.8, 1.4, 1.2]}}}, "fastest_reaction_by_r²SCAN+rVV10_at_400_C": {"equation": "aniline → NHPh* + H*, by N–H scission, with the H going to the face's N", "doubts": ["Some of these results are doubtful; see the notes after them."], "sort": "scission of its N–H bond at the face's N", "lengths_at_its_top_Å": {"N–H, parting": 1.37, "H–N, forming": 1.25}, "bader_charge_of_the_gas's_atoms_at_its_end_e": -0.31, "reaction_energy_eV": {"r²SCAN+rVV10": -0.71, "rev-vdW-DF2": -0.42, "optB88-vdW": -0.57, "spread": "0.29 eV (41%)"}, "vibrations": "calculated and estimated", "log10_prefactor_per_second_at_400_C": 12.8, "notes_on_the_results": {"doubts": ["By r²SCAN+rVV10 at 400 °C its H could return within a second, so its rate holds only if that H is carried off."]}}, "other_reactions": [{"equation": "aniline → C₆H₆N* + H*, by C–H scission, on the face's metal atoms", "doubts": ["Some of these results are doubtful; see the notes after them."], "r²SCAN+rVV10": {"reaction_energy_eV": -0.55}, "notes_on_the_results": {"doubts": ["Its reaction energy is that of a lower form of the product, to which no way was calculated."]}}, {"equation": "aniline → C₆H₆N* + H*, by C–H scission, with the H going to the face's N", "r²SCAN+rVV10": {"reaction_energy_eV": -0.03}, "notes_on_the_results": {"doubts": ["At 400 °C its product mostly falls back."]}}]}, "SiO₂": {"cell": "1.45 nm², 101 atoms before the gas, 1×1 k-points and 540 eV", "whole_molecule": {"held_by": "1 hydrogen bond between its N and the face's H", "shortest_distances_Å": {"its N to the face's H": 1.73}, "bader_charge_of_the_bound_molecule_e": 0.11, "binding_energy_eV": {"r²SCAN+rVV10": -1.13, "rev-vdW-DF2": -1.03, "optB88-vdW": -1.3, "HSE06-D3(BJ)": -1.16, "ωB97M-V": -1.17, "spread": "0.27 eV (24%)"}, "vibrations": "calculated", "desorption": {"log10_prefactor_per_second_at_400_C": 17.1, "log10_rate_constant_per_second": {"r²SCAN+rVV10": [7.5, 9.6, 11.0], "rev-vdW-DF2": [8.5, 10.4, 11.6], "optB88-vdW": [5.8, 8.4, 9.9], "HSE06-D3(BJ)": [7.2, 9.4, 10.8], "ωB97M-V": [7.1, 9.4, 10.8], "spread": [2.7, 2.0, 1.7]}}}, "fastest_reaction_by_r²SCAN+rVV10_at_400_C": {"equation": "OH* + aniline → NHPh* + H₂O", "doubts": ["Some of these results are doubtful; see the notes after them."], "sort": "condensation of its N–H with the face's O–H group", "lengths_at_its_top_Å": {"N–H, parting": 1.34, "O–H, parting": 1.34, "Si–N, forming": 1.85, "H–O, forming": 1.18}, "desorption_barrier_of_the_by_product_eV": {"r²SCAN+rVV10": 0.5, "rev-vdW-DF2": 0.38, "optB88-vdW": 0.46, "HSE06-D3(BJ)": 0.39, "ωB97M-V": 0.47, "spread": "0.12 eV (24%)"}, "vibrations": "calculated", "log10_prefactor_per_second_at_400_C": 11.8, "notes_on_the_results": {"doubts": ["An approximate top stands in for its transition state, so its rate is rough.", "Its top is a saddle that a separate search of ours found, and wasn't converged again here."]}}, "other_reactions": [{"equation": "aniline → NHPh* + H*, by N–H scission, opening one of the face's Si–O bonds", "r²SCAN+rVV10": {"reaction_energy_eV": -0.46}, "notes_on_the_results": {"doubts": ["At 400 °C its product mostly falls back."]}}]}}, "inhibitor_layers": {"TiN(100)": {"form": "a layer of C₆H₆N from aniline, held by N–Ti bonds (aniline → C₆H₆N* + ½ H₂)", "doubts": ["Some of these results are doubtful; see the notes after them."], "molecules_in_the_cell": 8, "height_Å": 6.5, "bonds_to_the_face": {"N–Ti": {"for_each_molecule": 1.0, "mean_Å": 1.97}}, "share_of_the_face_hidden_from_above": 0.92, "widest_opening_from_above_Å": 0.9, "widest_opening_with_one_missing_Å": 2.0, "energy_of_adding_the_first_eV": {"r²SCAN+rVV10": -1.27, "rev-vdW-DF2": -0.99, "optB88-vdW": -1.19, "spread": "0.28 eV (22%)"}, "loss_by_H₂": {"equation": "C₆H₆N* + H₂ → aniline + H*", "note": "In r²SCAN+rVV10 its top is crossed far faster than this, and the rate is set by the escape of what leaves.", "reaction_energy_with_the_by_product_adsorbed_eV": {"r²SCAN+rVV10": -0.02, "rev-vdW-DF2": 0.06, "optB88-vdW": 0.09, "spread": "0.11 eV"}, "reaction_energy_with_the_by_product_in_the_gas_eV": {"r²SCAN+rVV10": 1.66, "rev-vdW-DF2": 1.6, "optB88-vdW": 1.86, "spread": "0.26 eV (16%)"}, "vibrations": "calculated", "log10_rate_per_molecule_per_second": {"r²SCAN+rVV10": [-7.4, -1.6], "rev-vdW-DF2": [-6.9, -3.4, -1.2], "optB88-vdW": [-9.4, -5.4, -2.8]}}, "notes_on_the_results": {"doubts": ["The program warned of the cell with 4 molecules (density in vacuum).", "The program warned of the cell with 5 molecules (density in vacuum).", "The program warned of the cell with 6 molecules (density in vacuum).", "The program warned of the cell with 7 molecules (density in vacuum).", "The program warned of the cell with 8 molecules (density in vacuum).", "The program warned of the cell with 9 molecules (density in vacuum).", "The program warned of the layer with a hole (density in vacuum)."]}}, "SiO₂": {"form": "a layer of C₆H₆N from aniline, held by N–Si bonds, in place of some of the face's OH (aniline + OH* → C₆H₆N* + H₂O)", "molecules_in_the_cell": 5, "molecules_per_nm2": 3.4, "height_Å": 3.9, "bonds_to_the_face": {"N–Si": {"mean_Å": 1.7}}, "hydrogen_bonds": {"the face's O–H to its N": {"for_each_molecule": 0.2, "mean_Å": 1.78}, "its N–H to the face's O": {"for_each_molecule": 0.2, "mean_Å": 2.17}}, "share_of_the_face_hidden_from_above": 0.81, "widest_opening_from_above_Å": 3.2, "widest_opening_with_one_missing_Å": 4.3, "energy_of_adding_the_first_eV": {"r²SCAN+rVV10": 0.11, "rev-vdW-DF2": 0.12, "optB88-vdW": -0.07, "HSE06-D3(BJ)": -0.05, "ωB97M-V": 0.0, "spread": "0.19 eV (173%)"}, "notes_on_the_results": {"doubts": ["By r²SCAN+rVV10 this form wouldn't be taken up in 100 s at 100 Pa and then stay for a second, between 100 and 300 °C, so the layer may not form.", "At 200 °C, with the inhibitor at 100 Pa and what it gives off at 0.1 Pa, this layer's free energy is about 0.4 eV a cell above that of a layer of 1 molecule, by r²SCAN+rVV10 and a lone molecule's thermal terms. So it would fill only with more of the inhibitor, or less of that gas."]}}}, "precursor_on_a_full_layer": {"TiN(100)": {"cell": "1.78 nm², with 264 atoms in the slab and its layer, 2×2 k-points and a cutoff of 510 eV", "doubts": ["Some of these results are doubtful; see the notes after them."], "whole_molecule": {"held_by": "the charge that it has traded with the surface, with no bond or hydrogen bond, going by distances", "shortest_distances_Å": {"its Cl to an inhibitor's H": 2.71}, "bader_charge_of_the_bound_molecule_e": -0.47, "binding_energy_eV": {"r²SCAN+rVV10": -0.82, "rev-vdW-DF2": -0.69, "optB88-vdW": -0.88, "spread": "0.19 eV (23%)"}, "vibrations": "estimated", "desorption": {"log10_prefactor_per_second_at_400_C": 17.0, "log10_rate_constant_per_second": {"r²SCAN+rVV10": [10.4, 11.9, 12.8], "rev-vdW-DF2": [11.7, 12.9, "at once"], "optB88-vdW": [9.8, 11.5, 12.4], "spread": [1.9, 1.4, null]}}}, "notes_on_the_results": {"doubts": ["The bound precursor is partly or wholly an ion, with no bond to the face or the layer. Such ions repel, so this binding holds only for about one to a cell, and doesn't show that they would fill the sites. No hybrid checked that transfer of charge, which semilocal functionals tend to overstate."]}}, "SiO₂": "It wasn't calculated, since this layer isn't shown to stay at any of these temperatures, by any of the methods."}, "precursor_on_a_layer_with_one_molecule_missing": {"TiN(100)": {"cell": "1.78 nm², with 251 atoms in the slab and its layer, 2×2 k-points and a cutoff of 510 eV", "doubts": ["Some of these results are doubtful; see the notes after them."], "not_searched": ["No further reaction was searched, since in the learned potential the precursor reacts freely with the face itself."], "whole_molecule": {"held_by": "the charge that it has traded with the surface, with no bond or hydrogen bond, going by distances", "shortest_distances_Å": {"its Cl to an inhibitor's H": 2.8}, "height_of_its_W_above_the_undisturbed_layer's_highest_heavy_atom_Å": 1.7, "bader_charge_of_the_bound_molecule_e": -0.57, "binding_energy_eV": {"r²SCAN+rVV10": -1.09, "rev-vdW-DF2": -0.86, "optB88-vdW": -1.11, "spread": "0.25 eV (23%)"}, "vibrations": "estimated", "desorption": {"log10_prefactor_per_second_at_400_C": 17.0, "log10_rate_constant_per_second": {"r²SCAN+rVV10": [7.8, 9.9, 11.2], "rev-vdW-DF2": [10.1, 11.7, 12.6], "optB88-vdW": [7.6, 9.7, 11.0], "spread": [2.5, 2.0, 1.6]}}}, "notes_on_the_results": {"doubts": ["The bound precursor is partly or wholly an ion, with no bond to the face or the layer. Such ions repel, so this binding holds only for about one to a cell, and doesn't show that they would fill the sites. No hybrid checked that transfer of charge, which semilocal functionals tend to overstate."]}}, "SiO₂": "It wasn't calculated, since this layer isn't shown to stay at any of these temperatures, by any of the methods."}, "comparison": {"about": "These are calculated steps on ideal slabs, and no forecast of whether or where a film grows, even where the methods agree. A rule that we built on such steps called 22 of 50 published cases of selective deposition rightly (44%), where always saying “no selectivity” gets 25. What follows comes from the same states as the rates above. The precursor's uptake is how often an empty site gains it for at least a second. Where the bound molecule stays that long, every collision is assumed to count, less any that a calculated saddle before that state turns back. Otherwise it's the collisions times the chance of its likeliest reaction that leaves its central atom there. It has a range where a product can fall back or carry that atom off, or where the whole molecule, if it ignored its neighbours, would fill most sites but leaves within a second, as the further step that uses that state up takes a second or no time. Where r²SCAN+rVV10 has a by-product leave within that second, its calculated exit is the further step, and gives no range. By our own criterion the inhibitor stays where a lone molecule takes the layer's form within 100 s at 100 Pa, and then can't return to the gas within a second. A form that loses an H to a metal, or an acidic one to a bare metallic nitride's N or a metal's adsorbed O (whose hop to the metal is assumed), stays instead unless it's over 0.2 eV uphill in free energy, with that H adsorbed or gone as H₂ at 0.1 Pa, and always where we lack the H's energy. The layer is then taken to be complete, unless heat removes one of its molecules, or takes one over the top of a scission on a metal (other than a β hydrogen's), within a second, which may only thin it, and the precursor then has no rate. Nor has it where a form that wouldn't last crosses such a top, or loses one of two fragments other than H, sooner than it returns to the gas. Otherwise, where no form stays the surface is taken to be clean, though a few molecules may still break there, and where only another form does, whose layer wasn't calculated, the precursor has no rate. A layer is full by our own cut-off on what a further molecule gains, and a missing molecule's site is as it was before the inhibitor came. Further bonds, cross-links and reactions of a molecule's leftover ligands are left out, and only a few sorts of loss were searched. A form that has given off a by-product is assumed not to return, though on a hydroxylated oxide it might, by taking a neighbouring OH's proton.", "the_inhibitor's_fate": {"TiN(100)": {"note": "These leave out its decomposition, which has no calculated rate.", "r²SCAN+rVV10": ["stays unless it decomposes", "stays unless it decomposes", "stays unless it decomposes"], "rev-vdW-DF2": ["stays unless it decomposes", "stays unless it decomposes", "stays but may not fill its layer"], "optB88-vdW": ["stays unless it decomposes", "stays unless it decomposes", "stays unless it decomposes"]}, "SiO₂": {"r²SCAN+rVV10": ["reacts too slowly to stay", "reacts too slowly to stay", "reacts too slowly to stay"], "rev-vdW-DF2": ["reacts too slowly to stay", "reacts too slowly to stay", "reacts too slowly to stay"], "optB88-vdW": ["reacts too slowly to stay", "reacts too slowly to stay", "reacts too slowly to stay"], "HSE06-D3(BJ)": ["reacts too slowly to stay", "reacts too slowly to stay", "reacts too slowly to stay"], "ωB97M-V": ["reacts too slowly to stay", "reacts too slowly to stay", "reacts too slowly to stay"]}}, "log10_of_the_precursor's_uptake_on_TiN(100)_over_that_on_SiO₂": {"without the inhibitor": {"r²SCAN+rVV10": [0.1, 0.7, 1.2], "rev-vdW-DF2": [1.3, 2.0, 2.3], "optB88-vdW": [0.1, 0.7, 1.2], "spread": [1.2, 1.3, 1.1]}}, "at_400_C": {"the inhibitor": "By r²SCAN+rVV10, on TiN(100) the inhibitor stays unless it decomposes, and on SiO₂ it reacts too slowly to stay. On TiN(100) the layer's form lasts only if the H that it loses is carried off. On TiN(100) no rate is given for the layer's loss by heat. On SiO₂ the inhibitor would react in about 10^3.9 s, so a longer dose or a slightly lower barrier would leave some of it. On SiO₂ the inhibitor's own barrier is rough, as its top is no saddle.", "without the inhibitor": "By r²SCAN+rVV10, on TiN(100) the precursor binds by 5.8 eV and stays, and is assumed to be taken up at every collision, which is an upper limit, as any barrier on its way in is left out. On SiO₂ the precursor is taken up by reacting (O–H* + WCl₅ → O–WCl₄* + HCl), at about 10^3 s⁻¹. Its calculated uptake is within tenfold on the two by r²SCAN+rVV10 and optB88-vdW, but at least tenfold faster on TiN(100) by rev-vdW-DF2. It's over 1 s⁻¹ on both by all 3 methods."}}, "run_times": {"about": "Measured hours of all the calculations that this pair draws on, most of which other records share. A card is a GPU.", "programs": ["dft", "dft", "PET-MAD-S 1.6.0", "simple-dftd3 1.7"], "r²SCAN+rVV10": {"core_hours": 1530.32}, "rev-vdW-DF2": {"core_hours": 170.18}, "optB88-vdW": {"core_hours": 169.94}, "HSE06-D3(BJ)": {"core_hours": 27.44, "card_hours": 0.09}, "ωB97M-V": {"core_hours": 6.77, "card_hours": 0.16}, "searches, and other runs": {"core_hours": 689.44, "card_hours": 0.24}}}